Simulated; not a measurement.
{"formula": "La4S3", "space_group": "R-3m", "property": "band gap", "method": {"name": "HSE06, without phonons or spin–orbit coupling", "program": "dft", "known_error": "In our tests HSE06 left no gap in two magnets that are measured to have one of about 1 eV or more."}, "notes": ["The calculation keeps the crystal's symmetry, so it could miss a gap that needs orbitals or charges to order, or atoms to pair."], "caution": "The crystal's structure or ground state is in some doubt; see the notes after the results.", "structure": {"cell": {"a": 4.116, "c": 40.721}, "sites": [["La", "6c", 0, 0, 0.1249], ["La", "6c", 0, 0, 0.376], ["S", "3a", 0, 0, 0], ["S", "6c", 0, 0, 0.2495]], "relaxed_in": "r²SCAN+rVV10", "starting_structure": "a calculated one from the Alexandria database"}, "values": {"band_gap_eV": 0.0}, "ground_state": {"method": "r²SCAN+rVV10", "program": "dft", "energy_above_hull_meV_per_atom": 68, "band_gap_eV": 0.0, "magnetic_order": "antiferromagnetic"}, "notes_on_the_results": {"notes": ["The remaining notes are on the crystal's structure and ground state.", "Only some starts reach its moments, and DFT often gives such a metal moments that the real one lacks, so this one's may not be real."]}, "run_times": {"this_property": ["HSE06 single point with band energies (7 atoms, 100 k-points, bands at 7 k-points, spin-polarised): 82 s on 16 vCPUs (AMD EPYC)."]}}